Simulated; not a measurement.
{"formula": "Li4Pd3PtO8", "space_group": "C2/m", "property": "Bader charges", "method": {"name": "r²SCAN, with Bader's analysis of the density", "program": "our DFT code", "known_error": "In our tests on over 100 crystals, our DFT code's and VASP's mean charges of an element differed by 0.01 e in the median, and by about 0.3 e at most, in perchlorates, where our DFT code's match a calculation with all the electrons."}, "notes": ["Sites are numbered by element in the order of the structure's list, and are given only where an element's atoms differ by 0.05 e or more.", "A Bader charge is not an oxidation state: in a salt it's usually smaller, and in an alloy it also counts how the atoms share the space.", "Our own script averages the atoms' charges, and gives any maximum of the density on a bond between two like atoms of a non-metal or metalloid to those atoms.", "The values leave out spin–orbit coupling.", "The remaining notes are on the crystal's structure and ground state.", "In our tests on compounds of Rh, Ir, Pd, Pt or Au with oxygen or a halogen, the gap in r²SCAN was typically 30 to 50% narrower than HSE06's, which may itself be too wide."], "values": {"mean_charges_e": {"Li": 0.91, "Pd": 1.04, "Pt": 1.55, "O": -1.04}, "charges_of_unlike_sites_e": {"Pd1": 1.42, "Pd2": 0.85, "O1": -0.99, "O2": -1.0, "O3": -1.09}, "mean_basin_volumes_Å3": {"Li": 3.2, "Pd": 14.3, "Pt": 12.3, "O": 12.0}}, "structure": {"cell": {"a": 10.857, "b": 5.866, "c": 5.551, "beta": 111.83}, "sites": [["Li", "2a", 0, 0, 0], ["Li", "2b", 0, 0.5, 0], ["Li", "4f", 0.25, 0.25, 0.5], ["Pd", "2c", 0, 0, 0.5], ["Pd", "4e", 0.25, 0.25, 0], ["Pt", "2d", 0, 0.5, 0.5], ["O", "4i", 0.1956, 0, 0.7315], ["O", "4i", 0.3053, 0, 0.2723], ["O", "8j", 0.0466, 0.2486, 0.2972]], "relaxed_in": "r²SCAN", "starting_structure": "a calculated one from the Alexandria database"}, "ground_state": {"method": "r²SCAN", "program": "our DFT code", "energy_above_hull_meV_per_atom": 76, "magnetic_order": "none"}, "run_times": {"this_property": ["Our DFT code, r²SCAN single point with Bader charges (16 atoms, 216 k-points): 35 s on 4 vCPUs (Intel Xeon)."]}}